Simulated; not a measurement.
{"formula": "CeSn3", "space_group": "Pm-3m", "property": "the elastic constants, and the bulk, shear and Young's moduli", "method": {"name": "small strains, starting from the crystal as relaxed in r²SCAN+rVV10", "program": "our DFT code", "run_in": "r²SCAN+rVV10", "as_run": ["Our DFT code strained the relaxed crystal, in r²SCAN+rVV10."], "in_general": "The cell is strained slightly along each independent direction, its atoms are relaxed, and the elastic constants are read from the stresses, in the ground state's own method and magnetic order. The moduli are Hill's means for a dense polycrystal at 0 K. They say how a perfect crystal gives at first, and nothing of when it yields or breaks. Our DFT code, VASP or ABINIT gives the forces and stresses, and our own scripts fit the constants to them. Outside our DFT code they also relax the atoms, and they correct VASP's stress for its cutoff."}, "notes": ["Our DFT code strained the relaxed crystal, in r²SCAN+rVV10."], "caution": "Some of these results are doubtful; see the notes after them.", "values": {"bulk_modulus_in_GPa": null, "shear_modulus_in_GPa": null, "Young's_modulus_in_GPa": null}, "structure": {"cell": {"a": 4.694}, "sites": [["Ce", "1a", 0, 0, 0], ["Sn", "3c", 0, 0.5, 0.5]], "relaxed_in": "r²SCAN+rVV10", "starting_structure": "a measured one from the Crystallography Open Database"}, "notes_on_the_results": {"notes": ["Stiffness: no reliable result. A strained cell lies 0.7 meV per atom lower than it would if its stress were linear in the strain, so the stresses give no reliable elastic constants. That can happen where a strain lets an open shell's orbitals or spins settle into another state, or where the crystal is near an instability.", "A linear fit to the stresses all the same gives, in GPa, C₁₁ = 90.4, C₁₂ = 53.6, C₄₄ = 40.8 (atoms relaxed under strains of about 2%). Hill's mean of those gives a bulk modulus of 65.9 GPa and a shear modulus of 29.7 GPa. These numbers may be far off, and don't count as results."]}, "run_times": {"this_calculation": ["Our DFT code, r²SCAN+rVV10 relaxation in a fixed cell for the elastic constants, 3 runs (8 atoms, 10×10×10 k-mesh, spin-polarised, 1 step): 26 s to 2.1 min each on 16 vCPUs (Intel Xeon), summing to 4.4 min."]}}